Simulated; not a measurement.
{"formula": "NiFeNbO4F2", "space_group": "Pm", "property": "orbital make-up of the electronic states", "method": {"name": "r²SCAN+U (U = 2.4 eV on Ni and 2.5 eV on Fe), with Löwdin's projections of the states", "program": "our DFT code", "known_error": "In our tests on eleven compounds of Cr to Ni, VASP's U, which acts on other orbitals than our DFT code's, gave the d states 1 to 9 points more of the valence edge, in one made the lowest empty state another band's, and moved the d states' centre up by up to 0.4 eV and the anion's p down by up to 0.6 in the five where those were compared, while another choice of orbitals often changes a share by 10 to 60% of itself."}, "notes": ["Our DFT code projects the states on free atoms' orbitals, made orthogonal by Löwdin's method, and our own script averages over energy, so counts and shares are approximate.", "A shell's centre is the mean energy of the middle 80% of its filled states, over all its element's atoms, and its marks are the means around their 10% and 90% points. Its count includes its share of the bonds, so a formally empty shell has one too.", "What a shell has below the lowest energy that is counted, as in the 2s bands of N, O and F, is left out, so its count can be short.", "Energies are from the valence-band top, and states are counted down to −12 eV. A shell may have gaps between its marks, so its centre is a mean and needn't be a level. Weight in a distant band can pull a mark far out, and the centre too.", "The U lowers the filled states of the shell that it acts on and raises the empty ones, so these figures depend on its size.", "The shares of the highest filled and the lowest empty state are means over any states that are degenerate with them. Those within 0.3 eV can differ, since a flatter band nearby can outweigh that state.", "The rest of the states lies in shells that aren't named, such as most elements' outer s, or in no orbital, as between the atoms. Most metals' empty p shells aren't projected on, so their neighbours' counts and shares take in part of that weight.", "The remaining notes are on the crystal's structure and ground state.", "In our tests on oxides, the gap in r²SCAN with a U missed measured ones by 0.5 eV on average, and was about as often too wide as too narrow.", "r²SCAN+U can choose the wrong magnetic order, or give one to a crystal that really has none."], "values": {"filled_shells": {"Ni 3d": {"electrons_per_atom": 8.1, "centre_eV": -2.37, "lower_mark_eV": -5.3, "upper_mark_eV": -0.8}, "Fe 3d": {"electrons_per_atom": 5.6, "centre_eV": -5.77, "lower_mark_eV": -7.2, "upper_mark_eV": -1.8}, "Nb 4d": {"electrons_per_atom": 2.5, "centre_eV": -4.03, "lower_mark_eV": -5.8, "upper_mark_eV": -1.7}, "O 2p": {"electrons_per_atom": 5.0, "centre_eV": -2.73, "lower_mark_eV": -5.4, "upper_mark_eV": -0.7}, "F 2p": {"electrons_per_atom": 5.7, "centre_eV": -4.11, "lower_mark_eV": -6.1, "upper_mark_eV": -1.8}}, "shares_within_0.3_eV_of_the_valence_band_top_percent": {"O 2p": 71, "Ni 3d": 15, "Fe 3d": 7, "F 2p": 3, "Nb 4d": 2, "the rest": 2}, "shares_within_0.3_eV_of_the_conduction_band_bottom_percent": {"Fe 3d": 75, "Nb 4d": 14, "O 2p": 8, "F 2p": 1, "the rest": 2}, "shares_of_the_highest_filled_state_percent": {"O 2p": 68, "Ni 3d": 19, "Fe 3d": 7, "F 2p": 2, "Nb 4d": 2, "the rest": 2}, "shares_of_the_lowest_empty_state_percent": {"Nb 4d": 42, "Fe 3d": 39, "O 2p": 13, "F 2p": 1, "the rest": 5}}, "structure": {"cell": {"a": 4.686, "b": 3.07, "c": 14.023, "beta": 90.35}, "sites": [["Ni", "1a", 0, 0, 0], ["Ni", "1b", 0.4931, 0.5, 0.8321], ["Fe", "1a", 0.9708, 0, 0.6538], ["Fe", "1a", 0.9786, 0, 0.3204], ["Nb", "1b", 0.4832, 0.5, 0.1567], ["Nb", "1b", 0.4764, 0.5, 0.4912], ["O", "1a", 0.3005, 0, 0.2295], ["O", "1a", 0.2993, 0, 0.5651], ["O", "1a", 0.69, 0, 0.1017], ["O", "1a", 0.6852, 0, 0.4361], ["O", "1b", 0.1903, 0.5, 0.3996], ["O", "1b", 0.2021, 0.5, 0.0633], ["O", "1b", 0.7922, 0.5, 0.2669], ["O", "1b", 0.7918, 0.5, 0.6], ["F", "1a", 0.2948, 0, 0.8932], ["F", "1a", 0.6967, 0, 0.7649], ["F", "1b", 0.1833, 0.5, 0.7299], ["F", "1b", 0.7973, 0.5, 0.9303]], "relaxed_in": "r²SCAN+U (U = 2.4 eV on Ni and 2.5 eV on Fe)", "starting_structure": "a calculated one from the Materials Project"}, "ground_state": {"method": "r²SCAN+U", "program": "our DFT code", "energy_above_hull_meV_per_atom": 33, "magnetic_order": "antiferromagnetic"}, "run_times": {"this_property": ["Our DFT code, r²SCAN+U single point with density of states (36 atoms, 72 k-points, 432-point k-mesh for the density of states, spin-polarised): 16 min on 16 vCPUs (AMD EPYC)."]}}